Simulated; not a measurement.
{"formula": "La2TiO5", "space_group": "Pnma", "property": "point defect", "of": {"defect": "Zr on La's site", "site": ["La", "4c", 0.1364, 0.25, 0.5608]}, "method": {"name": "HSE06 supercell at one k-point, with the atoms held where r²SCAN left them after a search in PBEsol, and corrected for its size", "program": "VASP 6.6.1, with our DFT code for the band gap and the permittivities, and pydefect 0.10.1 for the correction", "known_error": "Twenty donors' levels were 0.13 eV from measured ones on average, but the eight deeper than 0.1 eV were 0.3 off and the worst 1.2."}, "notes": ["Charges from +1 to −1 were calculated, in a supercell of 96 atoms whose images lie 11.0 Å apart. There, at one mean-value k-point, away from Γ, VASP relaxed twelve defect structures with PBEsol, and then, with r²SCAN, the best at each charge that the defect held. A relaxation stops, often at its first step in the second functional, once it is predicted to gain under 4 meV more in the first or 8 meV in the second, and that gain is counted. One that runs out of steps may have up to 50 meV left. The size correction (after Kumagai and Oba) uses a static permittivity of 15 to 72 by axis. Of two sites it is on the one that is lowest at a charge of +1, by 0.18 eV in PBEsol. Its other charges were started only there, and on another site its levels may differ.", "Where Zr has a partly filled d or f shell, its levels are less sure, since its structures and spins come from semilocal functionals, and a hybrid too can misplace such a shell.", "Only the nearest neighbours are listed, so longer bonds may be left out.", "In such a compound of Ti, HSE06's gap may be too wide as well as too narrow, and the levels' depths err with it.", "The remaining notes are on the crystal's structure and ground state.", "In a wide-gap oxide of Ti, V, Nb, Ta, Mo or W, the gap in r²SCAN is typically 0 to 15% below the measured edge of absorption, by our tests."], "caution": "Some of these results are doubtful; see the notes after them.", "values": {"host_band_gap_eV": 5.12, "stable_charges": null, "transition_levels": [{"charges": "+1/0", "above_valence_band_eV": null, "below_conduction_band_eV": null}]}, "structure": {"cell": {"a": 11.038, "b": 3.929, "c": 11.431}, "sites": [["La", "4c", 0.096, 0.25, 0.2157], ["La", "4c", 0.1364, 0.25, 0.5608], ["Ti", "4c", 0.1935, 0.25, 0.8722], ["O", "4c", 0.0385, 0.25, 0.8299], ["O", "4c", 0.2264, 0.25, 0.0337], ["O", "4c", 0.2618, 0.25, 0.3758], ["O", "4c", 0.2811, 0.25, 0.7298], ["O", "4c", 0.4915, 0.25, 0.102]], "relaxed_in": "r²SCAN", "starting_structure": "a measured one from the Crystallography Open Database"}, "ground_state": {"method": "r²SCAN", "program": "our DFT code", "energy_above_hull_meV_per_atom": 0, "magnetic_order": "none"}, "notes_on_the_results": {"notes": ["VASP then ran HSE06 on three of the defect's structures and on the perfect cell, with the atoms held. Those are the states that were stable in r²SCAN or might become so, with any other spin that lay lowest in PBEsol but that neither of the two could hold, and the hybrid hasn't tested any other charge. The valence-band top is the perfect cell's highest level, moved by r²SCAN's step from its k-point to the true top, and the gap of 5.1 eV is HSE06's by our DFT code.", "The study in r²SCAN has these doubts. An electron traps itself beside it by 0.90 eV, and in the perfect crystal by 0.76 eV, so the defect hardly binds it, and the energy and levels at a charge of 0 aren't counted. The hybrid ran only on its structures, so a level beside a charge of 0 isn't settled here either.", "As the Fermi level rises through the gap, the defect's charge seems to go from +1 to 0. (+1/0) isn't settled, and came out 4.31 eV above the valence-band top and 0.81 eV below the conduction-band bottom. No negative state was found to be stable in the gap (but no starting structure put a second electron into the first one's distortion).", "Counting from the valence-band top, the study from r²SCAN's energies, in the same gap, has (+1/0) at 4.22 eV. That study's energy at a charge of 0 isn't plain r²SCAN's, whose self-interaction tends to spread a carrier. The trapped electron's energy is taken from its orbital, as calculated in the same structure without that carrier. Not all of that study's levels are settled.", "At a charge of +1, it has 7 O at 2.12 to 2.37 Å, where La had 7 O at 2.45 to 2.53 Å. At a charge of 0, with one unpaired electron and 92% of the atoms' spin on one Ti, it has 7 O at 2.14 to 2.37 Å, where La had 7 O at 2.45 to 2.53 Å.", "At a charge of 0, HSE06 leaves a force of 0.7 eV/Å, net of any in the perfect cell, on an atom, so that state might gain up to some tenths of an eV by relaxing. With self-interaction taken out, the study in r²SCAN traps an electron 0.90 eV from the conduction-band bottom, at a charge of 0. Methods can differ by half an eV or more on such a carrier, even on one structure."]}, "run_times": {"this_property": ["Our DFT code, r²SCAN single point (32 atoms, 20 k-points): 21 s on 4 vCPUs (AMD EPYC).", "Our DFT code, HSE06 single point with band energies (32 atoms, 12 k-points, bands at 2 k-points): 4.9 min on 16 vCPUs (AMD EPYC).", "Our DFT code, r²SCAN single point with band energies (32 atoms, 48 k-points, bands at 4 k-points): 12 s on 16 vCPUs (AMD EPYC).", "Our DFT code, r²SCAN DFPT Γ-point phonons, permittivity and Born charges with their ground state (32 atoms, 20 k-points, further k-points of its own for the field's response): 1.9 min on 16 vCPUs (AMD EPYC).", "pydefect, finite-size charge corrections, 20 runs: 3 to 7 s each on 4 vCPUs, summing to 82 s.", "Its runs, timed or not, include those on the perfect crystal, and the semilocal search for the defect's structures."]}}